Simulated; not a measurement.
{"material": "amorphous Ta₇₉Ti₂₁ oxide", "family": "optical oxide films and glasses", "design": {"base": "Ta", "second": "Ti", "second_percent": 21, "third": null, "third_percent": 0, "fourth": null, "fourth_percent": 0}, "nominal_atomic_percent": {"O": 70.54, "Ta": 23.27, "Ti": 6.19}, "method": "One cell of this glass, which learned potentials quenched from the melt and DFT then relaxed. One cell's values scatter about the glass's. Springs kept the hot anions from pairing. So fast a quench leaves more disorder than a real glass has, and the composition may really crystallise or unmix. VASP then calculated the cells in r²SCAN+rVV10 at one k-point, without spin. A cell counts as relaxed if no force is over 0.15 eV/Å. A learned potential proposes how the ions follow a strain or a field, and directions in which it slides are pinned. That can leave one cell's modulus a fifth too high. The moduli are Voigt's averages, an upper bound. Neighbours are counted within 1.32 times the cation's usual distance to its three nearest anions, and their means are over the cations. The mean bond length averages each kind of bond's median. The formation energy is from the elements' crystals and molecules, whose runs had their own cutoff and k-meshes, with no correction. The electrons' responses are plain r²SCAN's. The spectrum is of independent electrons on a finer mesh, with the empty bands raised by HSE06's shift. Tauc's line is fitted where α is 30,000 to 200,000 per cm, and no gap is given where it ends well below the cells' lowest transitions. The index is at 633 nm, from ε∞ in a finite field, with that spectrum's dispersion.", "check_against_measurements": {"summary": "Against measurements on dense films and bulk glasses of oxides and oxynitrides, this method's mean error, and its root-mean-square error in a change, were: density 1% low and 5% (45 cases); Young's modulus 18% low and 21% (29 cases); index 1% high and 3% (34 cases); dielectric constant κ 3% low and 37% (76 cases); Tauc gap 13% low and 23% (31 cases, and 1 with no value). Over amorphous materials of all sorts, they were 1% high and 2% for 50 bond lengths, and 1% high and 13% for 53 coordination numbers. No formation energy or thermal conductivity was compared.", "properties": {"density": {"bar": "met", "least_change_taken_as_resolved": "12%"}, "Young's modulus": {"bar": "missed, with an error in a change of 21% (23% among films), against a bar of 11% and 64% for predicting no change", "least_change_taken_as_resolved": "26%"}, "refractive index": {"bar": "missed, with an error in a change of 4.1% among films, against a bar of 3.5% and 19% for predicting no change", "least_change_taken_as_resolved": "7%"}, "dielectric constant κ": {"bar": "missed, with an error in a change of 37% (45% among films), against a bar of 15% and 90% for predicting no change", "least_change_taken_as_resolved": "57%"}, "Tauc gap": {"bar": "missed, with an error in a change of 23%, against a bar of 9% and 39% for predicting no change", "least_change_taken_as_resolved": "26%"}, "mean bond length": {"bar": "missed, with an error in a change of 2.7% among films, against a bar of 2% and 22% for predicting no change", "least_change_taken_as_resolved": "4%"}, "mean coordination number": {"bar": "missed, with an error in a change of 13% (15% among films), against a bar of 10% and 69% for predicting no change", "least_change_taken_as_resolved": "17%"}}}, "atoms_in_the_cell": {"O": 72, "Ta": 24, "Ti": 6}, "density_g_per_cm3": 6.97, "youngs_modulus_gpa": 77.87, "mean_coordination": 5.6, "mean_bond_length_angstrom": 1.948, "formation_energy_ev_per_atom": -3.062, "bulk_modulus_gpa": 82.444, "shear_modulus_gpa": 29.0, "failures": [], "structure_from_the_learned_potential": {"cubic_cell_side_angstrom": 11.151, "positions_angstrom": {"O": [[3.518, 5.842, 6.932], [3.165, 3.95, 4.92], [5.601, 5.613, 5.074], [2.849, 0.951, 5.421], [0.149, 10.863, 0.841], [6.159, 2.351, 5.338], [8.187, 0.013, 10.248], [7.816, 6.646, 3.283], [6.647, 8.946, 11.122], [10.567, 0.374, 3.262], [0.276, 5.379, 3.69], [7.333, 6.985, 6.657], [5.023, 1.003, 7.057], [4.911, 9.805, 8.783], [7.76, 9.252, 3.222], [0.712, 9.152, 9.857], [8.492, 2.006, 7.168], [1.789, 0.327, 8.054], [9.95, 2.385, 0.823], [1.552, 6.362, 5.613], [6.503, 2.2, 9.045], [7.393, 8.352, 8.859], [1.376, 4.847, 7.986], [1.041, 9.612, 5.189], [4.357, 7.583, 10.706], [0.598, 5.067, 0.775], [2.939, 3.773, 1.913], [9.201, 6.204, 1.291], [6.26, 4.103, 2.844], [3.136, 8.029, 4.471], [7.25, 4.543, 7.189], [1.47, 3.289, 10.128], [9.787, 7.24, 7.218], [4.301, 2.052, 3.672], [3.462, 1.799, 9.774], [9.023, 8.989, 0.959], [5.002, 3.779, 7.009], [0.429, 7.791, 0.899], [9.562, 7.606, 10.107], [8.969, 4.007, 2.628], [6.911, 9.984, 6.874], [2.989, 10.001, 10.921], [9.6, 9.445, 8.451], [5.65, 5.913, 8.966], [0.297, 3.59, 5.758], [0.452, 3.024, 2.908], [9.81, 4.551, 7.832], [4.823, 7.786, 6.797], [2.278, 9.133, 2.146], [5.478, 7.911, 3.624], [4.824, 2.284, 0.902], [2.54, 6.443, 2.366], [6.95, 5.099, 0.23], [9.154, 5.191, 5.16], [6.482, 0.578, 2.662], [2.694, 2.821, 7.112], [5.517, 0.119, 10.977], [0.288, 6.273, 9.542], [10.336, 8.565, 3.409], [11.051, 0.523, 6.047], [3.961, 4.58, 10.759], [7.409, 2.536, 0.765], [0.072, 2.463, 8.245], [9.198, 9.605, 5.713], [9.488, 2.375, 4.859], [1.811, 1.642, 1.025], [3.203, 9.685, 6.608], [5.023, 6.394, 1.745], [5.28, 10.31, 4.872], [4.784, 9.453, 1.824], [9.687, 4.524, 10.49], [1.429, 8.027, 7.558]], "Ta": [[5.238, 5.872, 10.835], [6.721, 2.684, 7.127], [8.338, 9.172, 10.324], [2.884, 7.662, 6.321], [8.247, 8.667, 7.19], [4.118, 2.44, 5.623], [6.858, 1.27, 10.594], [4.783, 9.471, 10.616], [0.042, 1.467, 1.766], [1.875, 4.636, 6.19], [10.545, 10.087, 4.528], [1.507, 4.88, 2.333], [5.686, 2.318, 2.54], [1.299, 9.479, 0.513], [11.04, 7.988, 8.655], [3.043, 2.827, 0.168], [5.057, 10.287, 6.884], [6.129, 6.012, 3.335], [3.641, 7.935, 2.684], [10.17, 3.96, 4.095], [5.503, 5.864, 7.027], [8.56, 4.186, 0.808], [0.015, 4.252, 9.135], [6.042, 9.902, 3.227]], "Ti": [[8.791, 5.654, 6.802], [2.042, 2.014, 8.602], [8.933, 7.978, 2.443], [10.598, 6.516, 0.166], [10.255, 2.089, 6.519], [1.78, 10.998, 6.301]]}}, "structure_relaxed_by_dft": {"cubic_cell_side_angstrom": 11.126, "positions_angstrom": {"O": [[3.508, 5.833, 6.912], [3.124, 3.953, 4.867], [5.581, 5.608, 5.048], [2.837, 0.923, 5.366], [0.114, 10.852, 0.835], [6.118, 2.363, 5.221], [8.071, 0.023, 10.262], [7.831, 6.661, 3.33], [6.607, 8.871, 11.112], [10.598, 0.391, 3.277], [0.235, 5.432, 3.641], [7.303, 6.936, 6.659], [5.062, 1.02, 7.002], [4.893, 9.808, 8.756], [7.757, 9.26, 3.244], [0.682, 9.126, 9.86], [8.435, 2.002, 7.118], [1.819, 0.304, 8.048], [10.027, 2.417, 0.817], [1.505, 6.341, 5.624], [6.469, 2.199, 9.024], [7.359, 8.35, 8.837], [1.427, 4.786, 8.036], [1.046, 9.561, 5.208], [4.271, 7.567, 10.694], [0.592, 5.035, 0.738], [2.957, 3.796, 1.866], [9.165, 6.187, 1.304], [6.291, 4.124, 2.824], [3.15, 7.946, 4.444], [7.204, 4.506, 7.2], [1.491, 3.223, 10.145], [9.746, 7.186, 7.231], [4.233, 2.056, 3.57], [3.511, 1.802, 9.718], [9.003, 8.972, 0.967], [4.975, 3.76, 6.942], [0.408, 7.767, 0.921], [9.514, 7.585, 10.084], [8.986, 3.984, 2.633], [6.879, 9.922, 6.82], [2.944, 9.991, 10.88], [9.572, 9.428, 8.434], [5.621, 5.931, 8.936], [0.307, 3.608, 5.761], [0.508, 3.04, 2.939], [9.823, 4.476, 7.818], [4.814, 7.785, 6.774], [2.263, 9.138, 2.166], [5.485, 7.918, 3.594], [4.93, 2.306, 0.863], [2.5, 6.452, 2.292], [6.912, 5.127, 0.24], [9.108, 5.154, 5.176], [6.489, 0.581, 2.641], [2.706, 2.787, 7.064], [5.458, 0.092, 11.002], [0.263, 6.241, 9.516], [10.354, 8.572, 3.398], [11.037, 0.528, 6.05], [3.952, 4.557, 10.7], [7.449, 2.543, 0.786], [0.099, 2.433, 8.252], [9.187, 9.568, 5.716], [9.509, 2.354, 4.85], [1.895, 1.594, 1.067], [3.191, 9.649, 6.576], [4.999, 6.392, 1.741], [5.227, 10.305, 4.832], [4.766, 9.43, 1.786], [9.619, 4.524, 10.447], [1.428, 8.002, 7.567]], "Ta": [[5.201, 5.878, 10.805], [6.643, 2.629, 7.085], [8.288, 9.173, 10.316], [2.863, 7.648, 6.299], [8.226, 8.618, 7.171], [4.086, 2.426, 5.527], [6.756, 1.315, 10.618], [4.74, 9.457, 10.597], [0.105, 1.475, 1.779], [1.897, 4.631, 6.219], [10.533, 10.083, 4.542], [1.488, 4.869, 2.314], [5.724, 2.33, 2.572], [1.273, 9.466, 0.534], [10.994, 7.973, 8.641], [3.091, 2.801, 0.176], [5.042, 10.249, 6.851], [6.135, 6.025, 3.328], [3.633, 7.91, 2.646], [10.176, 3.97, 4.103], [5.501, 5.854, 7.005], [8.53, 4.217, 0.82], [0.044, 4.215, 9.172], [6.021, 9.885, 3.205]], "Ti": [[8.759, 5.578, 6.833], [2.073, 1.999, 8.577], [8.932, 7.985, 2.468], [10.553, 6.508, 0.16], [10.221, 2.105, 6.53], [1.772, 10.972, 6.291]]}}, "run_times": ["melt and quench on the learned potential PET-MAD-S 1.6 (with VASP's single points, to correct its pressure), 6 runs (98 to 102 atoms): 7,292 to 9,038 s each on 4 vCPUs (AMD EPYC).", "r²SCAN+rVV10 relaxation in VASP, 6 runs (98 to 102 atoms): 501 to 6,377 s each on 16 vCPUs (AMD EPYC, Intel Xeon).", "r²SCAN response to a field in VASP, 4 runs (98 to 102 atoms): 1,270 to 2,532 s each on 16 vCPUs (AMD EPYC, Intel Xeon).", "r²SCAN+rVV10 force constants in VASP, 4 runs (98 to 102 atoms): 548 to 680 s each on 16 vCPUs (AMD EPYC, Intel Xeon).", "r²SCAN+rVV10 elastic constants in VASP, 6 runs (98 to 102 atoms): 1,158 to 1,487 s each on 16 vCPUs (AMD EPYC, Intel Xeon).", "HSE06 levels in VASP, 4 runs (98 to 102 atoms): 323 to 544 s each on 16 vCPUs (AMD EPYC).", "r²SCAN optical spectrum in VASP, 4 runs (98 to 102 atoms): 634 to 1,005 s each on 16 vCPUs (AMD EPYC, Intel Xeon).", "r²SCAN response to a field in VASP (again, by damped steps, as the Born charges had missed their sum rule), 2 runs (102 atoms): 4,344 to 5,020 s each on 16 vCPUs (AMD EPYC)."]}